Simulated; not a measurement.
{"formula": "TiRhPtAl", "space_group": "I-4m2", "property": "relaxed structure and formation energy", "method": {"name": "r²SCAN", "program": "dft", "known_error": "On alloys and other crystals with few anions or none in our tests, it missed measured formation enthalpies by 0.05 eV per atom and volumes by 1.5% on average. Its competing phases and elements may have used any of our builds. Put on one zero, their energies agreed within 0.13 meV per atom in nine of ten, but about one magnetic run in fifty ended in another state."}, "notes": ["A learned potential took the relaxation's first steps, and DFT finished it. No distortion of lower symmetry was looked for, except any that an order of spins or orbitals brings, so the crystal may be unstable against one.", "The values with spin–orbit coupling rest on a further run, with no atom moved. All the others leave it out.", "The hull is built from a list of measured and predicted phases of these elements, in the same method. Most of those were relaxed by a learned potential and then loosely by DFT, which in a few left the potential's cell as it was.", "In our tests the cohesive energies of 22 transition metals missed by 0.4 eV per atom on average, and a compound carries its elements' errors in proportion.", "The states at the Fermi level are averaged over about 0.1 eV.", "The formation energy is relative to ω-Ti (lower in r²SCAN than its usual form), fcc Rh, fcc Pt and fcc Al.", "Our list of phases has no other structure of this formula, so none was compared."], "structure": {"cell": {"a": 4.015, "c": 7.174}, "sites": [["Ti", "2a", 0, 0, 0], ["Rh", "2c", 0, 0.5, 0.25], ["Pt", "2d", 0, 0.5, 0.75], ["Al", "2b", 0, 0, 0.5]], "relaxed_in": "r²SCAN", "before_relaxation": {"source": "a calculated one from the Alexandria database", "space_group": "I-4m2", "cell": {"a": 4.049, "c": 7.194}, "sites": [["Ti", "2a", 0, 0, 0], ["Rh", "2c", 0, 0.5, 0.25], ["Pt", "2d", 0, 0.5, 0.75], ["Al", "2b", 0, 0, 0.5]]}}, "values": {"formation_energy_eV_per_atom": -1.07, "energy_above_hull_meV_per_atom": 16, "cohesive_energy_eV_per_atom": 5.92, "band_gap_eV": 0.0, "states_at_fermi_level_per_eV_per_atom": 0.22, "unenhanced_sommerfeld_coefficient_mJ_per_K2_per_mol_of_atoms": 0.53, "density_g_per_cm3": 10.7, "volume_Å3_per_atom": 14.46, "magnetic_order": "none", "formation_energy_with_spin_orbit_eV_per_atom": -1.062, "band_gap_with_spin_orbit_eV": 0.0, "states_at_fermi_level_with_spin_orbit_per_eV_per_atom": 0.22, "dimensions_of_bonding": 3, "is_polar": false, "nearest_neighbours_Å": {"Rh–Al": 2.69, "Ti–Pt": 2.69, "Ti–Rh": 2.69}, "neighbours": {"Ti": "4 Rh at 2.69 Å, 4 Pt at 2.69 Å and 4 Al at 2.84 Å [cuboctahedron]", "Rh": "4 Ti at 2.69 Å, 4 Al at 2.69 Å and 4 Pt at 2.84 Å [cuboctahedron]", "Pt": "4 Ti at 2.69 Å, 4 Al at 2.69 Å and 4 Rh at 2.84 Å [cuboctahedron]", "Al": "4 Rh at 2.69 Å, 4 Pt at 2.69 Å and 4 Ti at 2.84 Å [cuboctahedron]"}, "lowest_mixture_of_other_formulas": [{"formula": "RhAl", "space_group": "Pm-3m", "share_of_atoms": 0.5, "formation_energy_eV_per_atom": -1.167, "structure_is_from": "the Materials Project"}, {"formula": "TiPt", "space_group": "P2_1/m", "share_of_atoms": 0.5, "formation_energy_eV_per_atom": -1.005, "structure_is_by_analogy": true}], "energy_above_that_mixture_meV_per_atom": 16}, "notes_on_the_results": {"notes": ["No lower state came from starting with parallel or opposed spins.", "It has no gap, as the valence and conduction bands overlap, by at least 0.52 eV.", "With spin–orbit coupling it has no gap, as the valence and conduction bands overlap by at least 0.48 eV. Without it there is none, as they overlap by at least 0.52 eV. The two overlaps come from different k-points, so a change in them needn't all be the coupling's."]}, "run_times": {"relaxation_and_ground_state": ["The learned potential PET-MAD, first guess at the structure, which DFT may not use (4 atoms): 11 s on 4 vCPUs (AMD EPYC).", "r²SCAN single point, 8 runs: from 6 s (4 atoms, 576 k-points, light settings) to 27 s (8 atoms, 288 k-points, spin-polarised, light settings) on 4 vCPUs (AMD EPYC), summing to 1.7 min.", "r²SCAN relaxation (4 atoms, 9×9×9 k-mesh, 5 steps): 10 s on 4 vCPUs (AMD EPYC).", "r²SCAN relaxation (4 atoms, 3,888 k-points, 4 steps): 11 s on 16 vCPUs (AMD EPYC).", "r²SCAN single point with band energies, 3 runs (4 atoms, 800 k-points): from 7 s (bands at 49 k-points) to 16 s (bands at 301 k-points) on 4 vCPUs (AMD EPYC), summing to 31 s.", "r²SCAN single point with band energies (4 atoms, 800 k-points, bands at 1,203 k-points): 8 s on 16 vCPUs (AMD EPYC).", "r²SCAN single point with density of states (4 atoms, 14×14×14 k-mesh): 23 s on 4 vCPUs (AMD EPYC).", "r²SCAN+SOC single point with density of states (4 atoms, 14×14×14 k-mesh): 19 s on 16 vCPUs (AMD EPYC).", "r²SCAN+SOC single point with band energies (4 atoms, 14×14×14 k-mesh, bands at 11 k-points): 13 s on 16 vCPUs (AMD EPYC).", "Together these used 25 vCPU-minutes."]}}